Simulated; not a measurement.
{"formula": "Ba2AgIn", "space_group": "P2_1/m", "property": "orbital make-up of the electronic states", "method": {"name": "r²SCAN, with Löwdin's projections of the states", "program": "our DFT code", "known_error": "In our tests on 61 crystals, our DFT code and VASP agreed within 0.05 eV on a centre and 1 point on a share nine times in ten, but another choice of orbitals often changes a share by 10 to 60% of itself, and typically moves a centre by 0.1 eV, or by 0.3 for an early metal's d and 0.7 for a metal's p."}, "notes": ["Our DFT code projects the states on free atoms' orbitals, made orthogonal by Löwdin's method, and our own script averages over energy, so counts and shares are approximate.", "A shell's centre is the mean energy of the middle 80% of its filled states, over all its element's atoms, and its marks are the means around their 10% and 90% points. Its count includes its share of the bonds, so a formally empty shell has one too.", "Energies are from the Fermi level, and states are counted down to −12 eV, or −17 for Ba 5p, In 5s and In 5p. A shell may have gaps between its marks, so its centre is a mean and needn't be a level. Weight in a distant band can pull a mark far out, and the centre too.", "Densities of states are of both spins, and are converged to about 5%, except beside narrow peaks and in dips. Those at the Fermi level are averaged over about 0.1 eV, so beside a steep edge they take in its tail.", "The rest of the states lies in shells that aren't named, such as most elements' outer s, or in no orbital, as between the atoms. Most metals' empty p shells aren't projected on, so their neighbours' counts and shares take in part of that weight.", "The empty d shell of Ba is projected on for the shares, and not for the counts.", "The d shell of Ba is wide enough to take in part of the neighbours' states, so its weight at the Fermi level can be too high.", "These states are calculated without spin–orbit coupling, which would split Ba 5p and In 5p."], "values": {"filled_shells": {"Ba 5p": {"electrons_per_atom": 6.0, "centre_eV": -14.49, "lower_mark_eV": -14.8, "upper_mark_eV": -14.2}, "Ag 4d": {"electrons_per_atom": 9.9, "centre_eV": -4.97, "lower_mark_eV": -5.3, "upper_mark_eV": -4.6}, "In 5s": {"electrons_per_atom": 1.6, "centre_eV": -5.27, "lower_mark_eV": -6.2, "upper_mark_eV": -2.4}, "In 5p": {"electrons_per_atom": 3.3, "centre_eV": -1.15, "lower_mark_eV": -4.3, "upper_mark_eV": -0.3}}, "states_at_the_fermi_level_per_eV_per_atom": 0.25, "mean_states_per_eV_per_atom_in_ranges_from_the_fermi_level": {"−1.5 to 0 eV": 0.64, "−0.3 to 0 eV": 0.43, "0 to 0.3 eV": 0.94, "0 to 1.5 eV": 1.07}, "shares_at_the_fermi_level_percent": {"Ba 5d": 59, "In 5p": 23, "In 5s": 2, "Ag 4d": 1, "the rest": 15}, "states_at_the_fermi_level_per_eV_per_atom_of_its_element": {"Ba 5d": 0.29, "Ag 4d": 0.01, "In 5s": 0.016, "In 5p": 0.23}}, "structure": {"cell": {"a": 6.442, "b": 5.15, "c": 9.675, "beta": 103.23}, "sites": [["Ba", "2e", 0.2134, 0.25, 0.4177], ["Ba", "2e", 0.7208, 0.25, 0.9405], ["Ag", "2e", 0.6689, 0.25, 0.2809], ["In", "2e", 0.1728, 0.25, 0.7718]], "relaxed_in": "r²SCAN", "starting_structure": "a calculated one from the Alexandria database"}, "ground_state": {"method": "r²SCAN", "program": "our DFT code", "energy_above_hull_meV_per_atom": 31, "magnetic_order": "none"}, "notes_on_the_results": {"notes": ["Within 1.5 eV of the Fermi level the density of states, per eV and atom and averaged over about 0.1 eV, is highest (1.43) at +1.05 eV. Within 1.5 eV of the Fermi level it is lowest (0.19) at −0.05 eV."]}, "run_times": {"this_property": ["Our DFT code, r²SCAN single point with density of states, 2 runs (8 atoms, 168 k-points, 1,001-point k-mesh for the density of states): 33 to 39 s each on 16 vCPUs (AMD EPYC).", "Of these, the runs added for the analysis of the shells (methods run: r²SCAN) used 10 vCPU-minutes.", "Of these, the runs added for the analysis of the Fermi level (methods run: r²SCAN) used 8.8 vCPU-minutes.", "A calculation may also rest on runs that weren't added for it."]}}